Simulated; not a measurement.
{"formula": "BaInAs", "space_group": "P3m1", "property": "band gap", "method": {"name": "HSE06, without phonons or spin–orbit coupling, but for the values that name the coupling", "program": "dft", "known_error": "In our tests on 27 semiconductors to which it gave under 1 eV, HSE06 missed the measured gap by 0.2 eV on average."}, "notes": ["HSE06's band edges were sought on its k-mesh, at points where the ground state's bands lie at or near their edges, and where its own levels pointed to a narrower gap. So a place that symmetry doesn't fix is usually taken from those bands, and is only rough.", "Coordinates of k are in the reciprocal axes of the conventional cell."], "caution": "The crystal's structure or ground state is in some doubt; see the notes after the results.", "values": {"band_gap_eV": 0.76, "gap_type": "indirect", "valence_top_at": "near k = (0.08, 0, 0.47)", "conduction_bottom_at": "M", "least_direct_gap_eV": 0.93, "least_direct_gap_at": "near k = (0.08, 0, 0.47)", "band_gap_with_spin_orbit_eV": 0.73}, "structure": {"cell": {"a": 4.465, "c": 5.633}, "sites": [["Ba", "1a", 0, 0, 0], ["In", "1b", "1/3", "2/3", 0.4386], ["As", "1c", "2/3", "1/3", 0.6499]], "relaxed_in": "r²SCAN+rVV10", "starting_structure": "a calculated one from the Alexandria database"}, "ground_state": {"method": "r²SCAN+rVV10", "program": "dft", "energy_above_hull_meV_per_atom": 113, "band_gap_eV": 0.66, "magnetic_order": "none"}, "notes_on_the_results": {"notes": ["The gap with spin–orbit coupling is HSE06's, less the 0.03 eV that the coupling takes from the gap in r²SCAN on this structure.", "The remaining notes are on the crystal's structure and ground state.", "The crystal lies 113 meV per atom above another structure of this formula, one from OQMD in space group Pnma."]}, "run_times": {"this_property": ["HSE06 single point with band energies (3 atoms, 144 k-points, bands at 1 k-point): 11 s on 16 vCPUs (AMD EPYC).", "r²SCAN single point, 2 runs (3 atoms): 4 s (100 k-points) and 8 s (525 k-points) on 4 vCPUs (AMD EPYC).", "r²SCAN single point with band energies, 4 runs (3 atoms, 288 k-points): from 8 s (bands at 22 k-points) to 21 s (bands at 11 k-points) on 4 vCPUs, summing to 62 s.", "r²SCAN+SOC single point with band energies (3 atoms, 144 k-points, with a search for the band edges over many further k-points): 13 s on 4 vCPUs (AMD EPYC).", "Together these used 8.7 vCPU-minutes.", "Of these, the runs added for a study of the band edges with spin–orbit coupling (methods run: r²SCAN, r²SCAN+SOC) used 5.8 vCPU-minutes.", "A calculation may also rest on runs that weren't added for it."]}}